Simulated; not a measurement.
{"formula": "Mn2TaAl", "space_group": "Fm-3m", "property": "surface energy and work function", "of": {"face": "(1 0 0)", "terminations": ["2 Mn, with TaAl at 1.54 Å beneath it as cut", "TaAl, with 2 Mn at 1.54 Å beneath it as cut"]}, "method": {"name": "r²SCAN on a slab", "program": "dft", "known_error": "In our r²SCAN tests on four faces of Fe and Ni, work functions were 0.25 to 1.0 eV too low, and Fe's mean surface energy matched measurement; other magnets' are untested."}, "notes": ["The slab was started in the crystal's magnetic order, and no other was tried at the face.", "The surface stress is rough: in our test on one face of a metal, it went from 0.8 to 1.9 N/m with the mesh and the thickness.", "The moments are sizes, for each element's outermost atoms, however deep those lie. Each is within a sphere whose radius is about 0.4 of its atom's shortest bond, so a change in that bond at the face changes the value by that alone.", "The cut breaks 21.2 Mn–Al (2.66 Å), 21.2 Mn–Ta (2.66 Å), 10.6 Mn–Mn (3.07 Å) and 10.6 Ta–Al (3.07 Å) bonds per nm², for the two new faces together.", "The slab's two sides differ, so its energy and stress are their means, and any pair of numbers is in the order of the terminations.", "The slab is bare and stoichiometric. A learned potential (PET-OMat) chose its cut and starting positions, from which r²SCAN relaxed it, with its middle held. A reconstruction may have been missed, and no other thickness was tried.", "The values leave out spin–orbit coupling.", "The remaining notes are on the crystal's structure and ground state.", "The magnetic orders were compared without spin–orbit coupling, which is strong on Ta, and can change which is lowest.", "r²SCAN can give a metal moments that are too large, or that the real one lacks, and can choose the wrong order."], "values": {"mean_surface_energy_J_per_m2": 2.11, "work_function_eV": [3.7, 3.89], "mean_tensile_surface_stress_averaged_over_directions_N_per_m": 2.8, "outer_atoms_move_out_from_slab_middle_A": [{"Mn": 0.07}, {"Ta": -0.11, "Al": -0.09}], "moment_within_spheres_of_topmost_atoms_μB": [{"Mn": 3.9, "Ta": 0.9}, {"Mn": 2.63, "Ta": 0.87}], "their_moment_within_spheres_in_the_crystal_μB": [{"Mn": 2.95, "Ta": 0.81}, {"Mn": 2.95, "Ta": 0.81}]}, "structure": {"cell": {"a": 6.145}, "sites": [["Mn", "8c", 0.25, 0.25, 0.25], ["Ta", "4a", 0, 0, 0], ["Al", "4b", 0.5, 0.5, 0.5]], "relaxed_in": "r²SCAN", "starting_structure": "a calculated one from the Materials Project", "slab": {"atoms": 16, "thickness_A": 12.3, "surface_cell": {"a": 4.35, "b": 4.35, "gamma": 90.0}}}, "ground_state": {"method": "r²SCAN", "program": "dft", "energy_above_hull_meV_per_atom": 24, "magnetic_order": "ferrimagnetic"}, "run_times": {"this_property": ["The learned potential PET-OMat, first guess at the structure, which DFT may not use (4 atoms): 9 s on 4 vCPUs (AMD EPYC).", "The learned potential PET-OMat, screening and relaxations of candidate slabs, 3 runs (at most 96 atoms): from 20 s (1 face) to 78 s (8 faces) on 16 vCPUs (AMD EPYC), summing to 2.0 min.", "r²SCAN relaxation in a fixed cell, 4 runs (spin-polarised, cell with vacuum, 5 steps): from 29 s (20 atoms, 54 k-points) to 88 s (24 atoms, 45 k-points) on 16 vCPUs (Intel Xeon), summing to 3.2 min.", "r²SCAN single point, 5 runs (spin-polarised): from 21 s (12 atoms, 169 k-points, cell with vacuum) to 1.9 min (24 atoms, 104 k-points, cell with vacuum) on 16 vCPUs (Intel Xeon), summing to 5.5 min.", "r²SCAN single point, 3 runs (4 atoms, spin-polarised): from 57 s (3,211 k-points) to 1.8 min (3,510 k-points) on 4 vCPUs (Intel Xeon), summing to 3.9 min.", "Together these used 3.2 vCPU-hours.", "These runs were for 4 cuts of its faces together."]}}